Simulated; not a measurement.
{"formula": "Cu2MgO4", "space_group": "I4_1/a", "property": "self-trapping of a carrier as a small polaron", "of": {"carrier": "electron"}, "method": {"name": "r²SCAN supercell at one k-point, searched from several distortions in PBEsol, with the carrier's self-interaction avoided by taking its energy from an orbital of the distorted, neutral cell and its forces from a run with a twentieth of it", "program": "VASP 6.6.1, with our DFT code for the permittivities", "known_error": "In 34 cases in oxides and halides, of which only three were free holes, it agreed with measurement on whether a carrier traps itself."}, "notes": ["A starting distortion around a single atom was calculated for Cu, and for no other element.", "The remaining notes are on the crystal's structure and ground state.", "In our tests on oxides and fluorides of Cu or Ag that is beyond divalent, the gap in r²SCAN was typically 45 to 65% narrower than HSE06's, which may itself be too wide."], "caution": "The crystal's structure or ground state is in some doubt; see the notes after the results.", "values": {"trapping_energy_eV": 0.0}, "structure": {"origin_choice": 2, "cell": {"a": 5.368, "c": 9.313}, "sites": [["Cu", "8c", 0, 0, 0], ["Mg", "4b", 0, 0.25, 0.625], ["O", "16f", 0.1569, 0.0468, 0.8272]], "relaxed_in": "r²SCAN", "starting_structure": "a calculated one from the Materials Project"}, "ground_state": {"method": "r²SCAN", "program": "our DFT code", "energy_above_hull_meV_per_atom": 12, "magnetic_order": "none"}, "notes_on_the_results": {"notes": ["The supercell has 84 atoms, and its images lie 9.7 Å apart. In that cell, at one mean-value k-point, away from Γ, VASP relaxed two starting distortions with PBEsol, in which none bound the electron, and then the likeliest of them with r²SCAN. In r²SCAN, at that k-point, the undistorted cell's lowest empty orbital is 54% on Cu and 45% on O, counting only what lies within spheres about the atoms, which would miss much of it if it is s-like.", "No self-trapped electron was found. From the likeliest starting structure it spread too far to count as localised in both functionals, even when the forces that it exerts on the atoms were artificially increased. So the trapping energy is given as 0. A large polaron, wider than the cell, isn't ruled out.", "The remaining notes are on the crystal's structure and ground state.", "The crystal's relaxation moved far from the starting structure."]}, "run_times": {"this_property": ["Our DFT code, r²SCAN single point (14 atoms, 75 k-points): 6 s on 4 vCPUs (AMD EPYC).", "Our DFT code, r²SCAN DFPT Γ-point phonons, permittivity and Born charges with their ground state (14 atoms, 6×6×6 k-mesh, further k-points of its own for the field's response): 41 s on 16 vCPUs (AMD EPYC).", "pydefect, finite-size charge corrections: 3 s on 4 vCPUs (AMD EPYC)."]}}